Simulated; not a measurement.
{"formula": "CdSb2", "space_group": "I4_122", "property": "electronic permittivity and Born charges", "method": {"name": "HSE06 perturbation theory, with the ions held, on the structure from r²SCAN+rVV10", "program": "dft", "known_error": "In our tests of HSE06 on 19 crystals without moments, the electronic permittivity was typically 2% from the measured one, and at worst 35% too low."}, "notes": ["The indices and the reflectance, at normal incidence, hold well below the gap and above the vibrations, and the polarisability is by Clausius and Mossotti's relation. A single permittivity is a mean over directions, and the single index and the reflectance follow from the mean electronic permittivity. The principal indices are listed lowest first, and the birefringence is their spread.", "Tensors have x along a and y in the plane of a and b, and a Born tensor is that of the atom at its site's listed position, with a row for each direction of the field.", "The structure's stability wasn't tested in HSE06.", "The values leave out spin–orbit coupling."], "caution": "Some of these results are doubtful; see the notes after them.", "structure": {"cell": {"a": 8.652, "c": 5.04}, "sites": [["Cd", "4a", 0, 0, 0], ["Sb", "8f", 0.4569, 0.25, 0.125]], "relaxed_in": "r²SCAN+rVV10", "starting_structure": "a calculated one from the Alexandria database"}, "values": {"electronic_permittivity": 17.0, "refractive_index": 4.12, "principal_refractive_indices": [4.077, 4.077, 4.21], "birefringence": 0.132, "reflectance_below_the_gap": 0.372, "electronic_polarisability_Å3_per_formula_unit": 19.0, "electronic_permittivity_tensor": [[16.6, 0, 0], [0, 16.6, 0], [0, 0, 17.7]], "born_charges_e": [{"site": "Cd", "mean": 2.79, "tensor": [[2.54, 1.38, 0], [1.38, 2.54, 0], [0, 0, 3.28]]}, {"site": "Sb", "mean": -1.39, "tensor": [[-0.64, 0, 0], [0, -1.9, -1.12], [0, -1.06, -1.64]]}]}, "ground_state": {"method": "r²SCAN+rVV10", "program": "dft", "energy_above_hull_meV_per_atom": 20, "magnetic_order": "none"}, "notes_on_the_results": {"notes": ["Where the gap without exact exchange is narrow or closed, as it is here, HSE06's electronic permittivity can be far off.", "The remaining notes are on the crystal's structure and ground state.", "In r²SCAN+rVV10, a gap as narrow as this crystal's is often half the real one, or less."]}, "run_times": {"this_property": ["HSE06 single point (6 atoms, 45 k-points): 17 s on 16 vCPUs (AMD EPYC).", "HSE06 DFPT permittivity and Born charges with their ground state (6 atoms, 45 k-points): 10 min on 16 vCPUs (AMD EPYC).", "HSE06 DFPT permittivity and Born charges with their ground state (6 atoms, 192 k-points, 504-point non-uniform k-mesh for the field's response in a reduced basis, 12-point k-mesh for the exact exchange in that response): 36 min on 32 vCPUs (Intel Xeon).", "Together these used 22 vCPU-hours."]}}